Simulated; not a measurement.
{"series": "The ions of MoO(acac)ₙ, in the gas", "what_changes": "the number of acac ligands, n", "about": "These values are gathered from the members' own records, and the series may have further members that aren't given here. A pair of members is compared in the methods that have both. The methods disagree on it if two put it in opposite orders, each by more than any stated margin, and it's otherwise too close to tell if one is within that margin. Signs are counted likewise. A percentage is null where the mean size is within the margin. Agreement between methods doesn't show that they're right.", "quantities": [{"quantity": "the vertical ionisation energy, in eV", "methods_and_checks": ["Single points in PySCF, in a triple-zeta basis with diffuse functions (quadruple zeta for CCSD(T)), on ωB97X-D3(BJ) structures, with a shared spin–orbit shift and, unless the value is vertical, zero-point energy. A member may never have been made. The check that follows covers only the members that are marked as within it. On 24 measured vertical ionisation energies of transition metals' compounds (d⁰ and d¹⁰ halides and oxides, metallocenes and two carbonyls), ωB97M-V is off by a mean of 0.22 eV (2.3%), which passes the limit of 5% that was set beforehand, as do its trends."], "members": [{"member": "MoO", "note": "In the reference determinant of B2GP-PLYP-D3(BJ), MoO⁺ at the neutral's structure is a mixture of spins (⟨S²⟩ is 4.06, against 3.75 for a pure quartet), which makes B2GP-PLYP-D3(BJ) less sure.", "ωB97M-V": 7.65, "PBE0-D3(BJ)": 7.73, "r²SCAN-D4": 7.72, "B2GP-PLYP-D3(BJ)": 7.6, "CCSD(T)": 7.46}, {"member": "MoO(acac)", "note": "The quartet of MoO(acac) lies too close to its doublet to be sure of its spin.", "ωB97M-V": 6.55, "PBE0-D3(BJ)": 6.54, "r²SCAN-D4": 6.57, "B2GP-PLYP-D3(BJ)": 6.5}, {"member": "MoO(acac)2", "note": "ωB97M-V lies 0.37 eV outside the other functionals' range for this value, so the main value is unsure. In smaller compounds of transition metals where it did so, CCSD(T) usually lay towards the others.", "ωB97M-V": 6.12, "PBE0-D3(BJ)": 5.74, "r²SCAN-D4": 5.39, "B2GP-PLYP-D3(BJ)": 5.75}], "agreement": {"margin": 0.05, "all methods": {"on_each_member's_sign": {"agree": 3, "disagree": 0}, "on_each_pair's_order": {"agree": 3, "disagree": 0}}, "PBE0-D3(BJ) against ωB97M-V": {"on_each_member's_sign": {"agree": 3, "disagree": 0}, "on_each_pair's_order": {"agree": 3, "disagree": 0}, "mean_difference": -0.103, "mean_absolute_difference_as_percent_of_the_mean_size": 2.3, "mean_absolute_difference_in_changes_between_members_as_percent_of_their_mean_size": 30.1}, "r²SCAN-D4 against ωB97M-V": {"on_each_member's_sign": {"agree": 3, "disagree": 0}, "on_each_pair's_order": {"agree": 3, "disagree": 0}, "mean_difference": -0.213, "mean_absolute_difference_as_percent_of_the_mean_size": 4.0, "mean_absolute_difference_in_changes_between_members_as_percent_of_their_mean_size": 52.3}, "B2GP-PLYP-D3(BJ) against ωB97M-V": {"on_each_member's_sign": {"agree": 3, "disagree": 0}, "on_each_pair's_order": {"agree": 3, "disagree": 0}, "mean_difference": -0.157, "mean_absolute_difference_as_percent_of_the_mean_size": 2.3, "mean_absolute_difference_in_changes_between_members_as_percent_of_their_mean_size": 20.9}}}, {"quantity": "the adiabatic ionisation energy, in eV", "methods_and_checks": ["Single points in PySCF, in a triple-zeta basis with diffuse functions (quadruple zeta for CCSD(T)), on ωB97X-D3(BJ) structures, with a shared spin–orbit shift and, unless the value is vertical, zero-point energy. A member may never have been made. Each ion has the lowest form that any start reached. Other isomers weren't searched for, and may lie lower. The check that follows covers only the members that are marked as within it. On 23 measured adiabatic ionisation energies of transition metals' compounds (small oxides, carbonyls, Cp compounds and three monofluorides), ωB97M-V is off by a mean of 0.22 eV (2.9%), which passes the limit of 5% that was set beforehand, as do its trends."], "members": [{"member": "MoO", "note": "It's within the check. The methods disagree on the spin of MoO⁺: the doublet is lower in ωB97M-V, by up to 0.10 eV. The relaxed MoO⁺ is taken as the quartet in every method.", "ωB97M-V": 7.53, "PBE0-D3(BJ)": 7.63, "r²SCAN-D4": 7.67, "B2GP-PLYP-D3(BJ)": 7.39, "CCSD(T)": 7.41}, {"member": "MoO(acac)", "note": "The quartet of MoO(acac) lies too close to its doublet to be sure of its spin.", "ωB97M-V": 6.46, "PBE0-D3(BJ)": 6.46, "r²SCAN-D4": 6.5, "B2GP-PLYP-D3(BJ)": 6.46}, {"member": "MoO(acac)2", "note": "ωB97M-V lies 0.31 eV outside the other functionals' range for this value, so the main value is unsure. In smaller compounds of transition metals where it did so, CCSD(T) usually lay towards the others.", "ωB97M-V": 5.71, "PBE0-D3(BJ)": 5.34, "r²SCAN-D4": 5.08, "B2GP-PLYP-D3(BJ)": 5.4}], "agreement": {"margin": 0.05, "all methods": {"on_each_member's_sign": {"agree": 3, "disagree": 0}, "on_each_pair's_order": {"agree": 3, "disagree": 0}}, "PBE0-D3(BJ) against ωB97M-V": {"on_each_member's_sign": {"agree": 3, "disagree": 0}, "on_each_pair's_order": {"agree": 3, "disagree": 0}, "mean_difference": -0.09, "mean_absolute_difference_as_percent_of_the_mean_size": 2.4, "mean_absolute_difference_in_changes_between_members_as_percent_of_their_mean_size": 25.8}, "r²SCAN-D4 against ωB97M-V": {"on_each_member's_sign": {"agree": 3, "disagree": 0}, "on_each_pair's_order": {"agree": 3, "disagree": 0}, "mean_difference": -0.15, "mean_absolute_difference_as_percent_of_the_mean_size": 4.1, "mean_absolute_difference_in_changes_between_members_as_percent_of_their_mean_size": 42.3}, "B2GP-PLYP-D3(BJ) against ωB97M-V": {"on_each_member's_sign": {"agree": 3, "disagree": 0}, "on_each_pair's_order": {"agree": 3, "disagree": 0}, "mean_difference": -0.15, "mean_absolute_difference_as_percent_of_the_mean_size": 2.3, "mean_absolute_difference_in_changes_between_members_as_percent_of_their_mean_size": 17.0}}}, {"quantity": "the adiabatic electron affinity, in eV", "methods_and_checks": ["Single points in PySCF, in a triple-zeta basis with diffuse functions (quadruple zeta for CCSD(T)), on ωB97X-D3(BJ) structures, with a shared spin–orbit shift and, unless the value is vertical, zero-point energy. A member may never have been made. Each ion has the lowest form that any start reached. Other isomers weren't searched for, and may lie lower. The check that follows covers only the members that are marked as within it. On 36 measured adiabatic electron affinities of transition metals' compounds (mostly oxides and carbonyls, with only two halides), ωB97M-V is off by a mean of 0.20 eV (9.8%), which passes the limit of 12% that was set beforehand, as do its trends."], "members": [{"member": "MoO", "note": "It's within the check. The methods disagree on the spin of MoO⁻: the sextet is lower in PBE0-D3(BJ) and r²SCAN-D4, by up to 0.23 eV. The relaxed MoO⁻ is taken as the quartet in every method.", "ωB97M-V": 1.18, "PBE0-D3(BJ)": 0.92, "r²SCAN-D4": 0.88, "B2GP-PLYP-D3(BJ)": 1.05, "CCSD(T)": 1.24}, {"member": "MoO(acac)", "note": "The quartet of MoO(acac) lies too close to its doublet to be sure of its spin. In ωB97M-V, MoO(acac)⁻ is a mixture of spins (⟨S²⟩ is 0.64, against 0.00 for a pure singlet), and no energy is corrected for that.", "ωB97M-V": 0.97, "PBE0-D3(BJ)": 0.98, "r²SCAN-D4": 1.1, "B2GP-PLYP-D3(BJ)": 0.82}, {"member": "MoO(acac)2", "note": "The methods disagree on the spin of MoO(acac)2⁻: the doublet is lower in ωB97M-V, by up to 0.23 eV. The relaxed MoO(acac)2⁻ is taken as the quartet in every method.", "ωB97M-V": 0.27, "PBE0-D3(BJ)": 0.86, "r²SCAN-D4": 1.25, "B2GP-PLYP-D3(BJ)": 0.48}], "agreement": {"margin": 0.05, "all methods": {"on_each_member's_sign": {"agree": 3, "disagree": 0}, "on_each_pair's_order": {"agree": 0, "disagree": 3}}, "PBE0-D3(BJ) against ωB97M-V": {"on_each_member's_sign": {"agree": 3, "disagree": 0}, "on_each_pair's_order": {"agree": 2, "disagree": 1}, "mean_difference": 0.113, "mean_absolute_difference_as_percent_of_the_mean_size": 35.5, "mean_absolute_difference_in_changes_between_members_as_percent_of_their_mean_size": 93.4}, "r²SCAN-D4 against ωB97M-V": {"on_each_member's_sign": {"agree": 3, "disagree": 0}, "on_each_pair's_order": {"agree": 0, "disagree": 3}, "mean_difference": 0.27, "mean_absolute_difference_as_percent_of_the_mean_size": 58.3, "mean_absolute_difference_in_changes_between_members_as_percent_of_their_mean_size": 140.7}, "B2GP-PLYP-D3(BJ) against ωB97M-V": {"on_each_member's_sign": {"agree": 3, "disagree": 0}, "on_each_pair's_order": {"agree": 3, "disagree": 0}, "mean_difference": -0.0233, "mean_absolute_difference_as_percent_of_the_mean_size": 20.2, "mean_absolute_difference_in_changes_between_members_as_percent_of_their_mean_size": 39.6}}}, {"quantity": "the peak of the total cross section for ionisation by electrons, in Å²", "methods_and_checks": ["The binary-encounter-Bethe (BEB) model, on PySCF's Hartree–Fock orbitals with its threshold moved to DFT's ionisation energy, or on G₀W₀'s levels from ωB97X-D3(BJ). Both have core potentials beyond Ne. On 1 measured peak cross section of a transition metal's compound, BEB on Hartree–Fock's levels is off by 0.30 Å² (2.0%), but that is too few to judge."], "members": [{"member": "MoO", "BEB on Hartree–Fock's levels": 6.78, "BEB on G₀W₀'s levels": 7.77}, {"member": "MoO(acac)", "note": "The quartet of MoO(acac) lies too close to its doublet to be sure of its spin.", "BEB on Hartree–Fock's levels": 19.5, "BEB on G₀W₀'s levels": 23.5}, {"member": "MoO(acac)2", "BEB on Hartree–Fock's levels": 33.5, "BEB on G₀W₀'s levels": 39.6}], "agreement": {"BEB on G₀W₀'s levels against BEB on Hartree–Fock's levels": {"on_each_member's_sign": {"agree": 3, "disagree": 0}, "on_each_pair's_order": {"agree": 3, "disagree": 0}, "mean_difference": 3.7, "mean_absolute_difference_as_percent_of_the_mean_size": 18.6, "mean_absolute_difference_in_changes_between_members_as_percent_of_their_mean_size": 19.1}}}, {"quantity": "the mean static electronic polarisability, in Å³", "methods_and_checks": ["ωB97M-V without its VV10 term, in PySCF, with all electrons in x2c-TZVPPall and diffuse functions. The polarisability is the electronic part alone, from the dipole in small static fields. The check that follows covers only the members that are marked as within it. On 16 measured polarisabilities (of hydrides, halides, three metallocenes and OsO4), ωB97M-V is off by a mean of 0.31 Å³ (3.6%), which passes the limit of 6% that was set beforehand, as do its trends."], "members": [{"member": "MoO", "ωB97M-V": 10.3}, {"member": "MoO(acac)", "note": "The quartet of MoO(acac) lies too close to its doublet to be sure of its spin.", "ωB97M-V": 17.9}, {"member": "MoO(acac)2", "ωB97M-V": 27.0}]}]}